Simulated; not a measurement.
{"formula": "Cs2RbIF6", "space_group": "P-1", "property": "spin–orbit splittings at the band edges", "method": {"name": "r²SCAN with spin–orbit coupling", "program": "dft", "known_error": "In our tests on 11 semiconductors with no atom heavier than tellurium, r²SCAN's split-off energies were typically 5% under the measured ones (in Carrier and Wei, arXiv:cond-mat/0403409), while its gaps are usually too narrow, and its spin splittings have had only one test against measurement (Sakano et al., arXiv:1205.3005)."}, "notes": ["The bands, and so the gap, were made self-consistent with spin–orbit coupling, with no atom moved.", "The crystal has an inversion, which with time reversal keeps every level twofold, so no band's spins are split.", "Coordinates of k are in the reciprocal axes of the conventional cell.", "The remaining notes are on the crystal's structure and ground state.", "The gap of a halide in r²SCAN is typically 25 to 35% too narrow, by our tests.", "With spin–orbit coupling a gap in r²SCAN is usually too narrow, so it needn't be nearer the real one than the gap without."], "values": {"r²SCAN_gap_without_the_coupling_eV": 3.58, "r²SCAN_gap_with_the_coupling_eV": 3.44, "valence_top_at": "zone-boundary point k = (0, 0, 0.5)", "conduction_bottom_at": "zone-boundary point k = (0.5, −0.5, 0)", "valence_spin_splitting_meV": 0, "valence_spin_splitting_coefficient_α_eV_Å": 0, "conduction_spin_splitting_meV": 0, "conduction_spin_splitting_coefficient_α_eV_Å": 0}, "structure": {"cell": {"a": 5.584, "b": 5.847, "c": 7.606, "alpha": 105.58, "beta": 102.52, "gamma": 94.12}, "sites": [["Cs", "2i", 0.2506, 0.7423, 0.4929], ["Rb", "1a", 0, 0, 0], ["I", "1e", 0.5, 0.5, 0], ["F", "2i", 0.1569, 0.5348, 0.862], ["F", "2i", 0.206, 0.1922, 0.3784], ["F", "2i", 0.4411, 0.144, 0.8644]], "relaxed_in": "r²SCAN", "starting_structure": "a calculated one from the Alexandria database"}, "ground_state": {"method": "r²SCAN", "program": "dft", "energy_above_hull_meV_per_atom": 44, "magnetic_order": "none"}, "notes_on_the_results": {"notes": ["Without the coupling, neither edge is a threefold level that lies clear of the other bands, so no split-off energy is given."]}, "run_times": {"this_property": ["r²SCAN+SOC single point with band energies (10 atoms, 48 k-points, with a search for the band edges over many further k-points): 17 s on 16 vCPUs (Intel Xeon)."]}}